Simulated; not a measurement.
{"formula": "RaZn2Si2O7", "space_group": "Cmcm", "property": "relaxed structure and formation energy", "method": {"name": "r²SCAN", "program": "dft", "known_error": "On oxides and halides in our tests, it missed measured formation enthalpies by 0.07 eV per atom and volumes by 1% on average."}, "notes": ["A learned potential took the relaxation's first steps, and DFT finished it. No distortion of lower symmetry was looked for, except any that an order of spins or orbitals brings, so the crystal may be unstable against one.", "The values with spin–orbit coupling rest on a further run, with no atom moved. All the others leave it out.", "The hull is built from a list of measured and predicted phases of these elements, in the same method. Most of those were relaxed by a learned potential and then loosely by DFT, which in a few left the potential's cell as it was.", "A label such as O1 counts that element's sites, in the structure's order.", "The formation energy is relative to bcc Ra, hcp Zn, diamond Si and O₂ molecules.", "Our list of phases has no other structure of this formula, so none was compared.", "Nearly all the compounds of Ra from which the hull is built are copies of like elements' compounds, so a missing competing phase is likelier than usual.", "Radium has no stable isotope, so this crystal is radioactive.", "The gap in r²SCAN is typically 20 to 30% too narrow, by our tests."], "structure": {"cell": {"a": 13, "b": 7.815, "c": 6.762}, "sites": [["Ra", "4c", 0, 0.2595, 0.25], ["Zn", "8e", 0.2291, 0, 0], ["Si", "8g", 0.1194, 0.7064, 0.25], ["O", "4c", 0, 0.6255, 0.25], ["O", "8g", 0.1919, 0.5337, 0.25], ["O", "16h", 0.1343, 0.1873, 0.549]], "relaxed_in": "r²SCAN", "before_relaxation": {"source": "a guess, made by putting other elements into another crystal's structure, with its cell estimated from like compounds, by learned potentials and a fit to DFT's volumes", "space_group": "Cmcm", "cell": {"a": 13.054, "b": 7.849, "c": 6.832}, "sites": [["Ra", "4c", 0, 0.2087, 0.25], ["Zn", "8e", 0.2316, 0, 0], ["Si", "8g", 0.1184, 0.7055, 0.25], ["O", "4c", 0, 0.624, 0.25], ["O", "8g", 0.1948, 0.5392, 0.25], ["O", "16h", 0.1335, 0.1835, 0.554]]}}, "values": {"formation_energy_eV_per_atom": -2.658, "energy_above_hull_meV_per_atom": 0, "cohesive_energy_eV_per_atom": 5.46, "band_gap_eV": 3.78, "gap_is_direct": false, "least_direct_gap_eV": 3.96, "density_g_per_cm3": 5.08, "volume_Å3_per_atom": 14.31, "magnetic_order": "none", "formation_energy_with_spin_orbit_eV_per_atom": -2.657, "band_gap_with_spin_orbit_eV": 3.77, "least_direct_gap_with_spin_orbit_eV": 3.96, "dimensions_of_bonding": 3, "is_polar": false, "nearest_neighbours_Å": {"Si–O": 1.6, "Zn–O": 1.94, "Ra–O": 2.73}, "neighbours": {"Ra": "7 O (4 at 2.73, 1 at 2.86 and 2 at 3.29 Å) [2 more O at 3.50 Å]", "Zn": "4 O (2 at 1.94 and 2 at 2.00 Å) [ZnO₄ tetrahedron, angles 101 to 118°]", "Si": "4 O (2 at 1.60, 1 at 1.65 and 1 at 1.68 Å) [SiO₄ tetrahedron, angles 103 to 116°]", "O1": "2 Si at 1.68 Å (136° apart) and 1 Ra at 2.86 Å", "O2": "1 Si at 1.65 Å, 2 Zn at 2.00 Å and 1 Ra at 3.29 Å", "O3": "1 Si at 1.60 Å, 1 Zn at 1.94 Å (Si–O–Zn 128°) and 1 Ra at 2.73 Å"}, "shortest_distances_of_other_pairs_Å": {"Zn–Si": 3.06, "Si–Si": 3.11, "Zn–Zn": 3.38, "Ra–Si": 3.73, "Ra–Zn": 3.98}, "lowest_mixture_of_other_formulas": [{"formula": "Zn2SiO4", "space_group": "R-3", "share_of_atoms": 0.467, "formation_energy_eV_per_atom": -2.263, "structure_is_from": "the Materials Project"}, {"formula": "Ra2ZnSi2O7", "space_group": "C2/c", "share_of_atoms": 0.4, "formation_energy_eV_per_atom": -2.945, "structure_is_by_analogy": true}, {"formula": "RaSi2O5", "space_group": "Pnma", "share_of_atoms": 0.133, "formation_energy_eV_per_atom": -3.146, "structure_is_by_analogy": true}], "energy_above_that_mixture_meV_per_atom": -4}, "notes_on_the_results": {"notes": ["Through its 7 O, Ra shares edges with 2 Si, and corners with 8 Zn and 4 Si. Through its 4 O, Zn shares corners with 4 Ra, 2 Zn (Zn–O–Zn 116°) and 4 Si. Through its 4 O, Si shares an edge with 1 Ra, and corners with 2 Ra, 4 Zn and 1 Si (Si–O–Si 136°).", "No moments survive from a start with parallel spins.", "The band gap is indirect, from the zone-boundary point k = (1, 0, 0) to Γ. The least direct gap lies at Γ. Here k is in the reciprocal axes of the conventional cell."]}, "run_times": {"relaxation_and_ground_state": ["The learned potential PET-MAD, first guess at the structure, which DFT may not use (24 atoms): 12 s on 4 vCPUs (AMD EPYC).", "r²SCAN single point, 2 runs (24 atoms): 20 s (3×3×3 k-mesh) and 86 s (36 k-points, spin-polarised) on 4 vCPUs (Intel Xeon).", "r²SCAN single point (24 atoms, 120 k-points): 37 s on 16 vCPUs (Intel Xeon).", "r²SCAN relaxation (24 atoms, 36 k-points, 12 steps): 63 s on 16 vCPUs (Intel Xeon).", "r²SCAN single point with band energies (24 atoms, 36 k-points, bands at 52 k-points): 17 s on 16 vCPUs (Intel Xeon).", "r²SCAN single point with band energies (24 atoms, 36 k-points, bands at 8 k-points): 34 s on 4 vCPUs (Intel Xeon).", "r²SCAN+SOC single point with band energies (24 atoms, 3×3×3 k-mesh, bands at 11 k-points): 65 s on 16 vCPUs (Intel Xeon).", "Together these used 59 vCPU-minutes."]}}